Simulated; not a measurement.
{"step": "TiCpCl3* + AlI3* → TiCpCl2* + AlClI3*", "abbreviations": {"Cp": "cyclopentadienyl, C5H5"}, "face": "γ-TiAl(110)", "about": "Part of a network of reactions for the thermal atomic layer deposition of TiAl on itself. The slab was cut from the crystal at rev-vdW-DF2's lattice (a = 2.808, c = 4.064 Å), and is 8.4 Å thick, with its lowest 57% of atoms held and Al outermost. Its indices are those of the usual four-atom cell, whose a is √2 times that one. In rev-vdW-DF2 it had the lowest surface energy, by only 1 to 3%, of 8 endings of 5 low-index faces that aren't polar, each in its smallest cell, at chemical potentials midway between those of the film's equilibria with its two neighbouring solids. In rev-vdW-DF2's tests of this slab with Cl, CO and an adatom, a finer k-mesh than the energies' moved an energy of adsorption by up to 0.02 eV (1.3%), a wider cell (where the site was the same) by 0.02 eV (1.4%), and more held layers by 0.09 eV (6.0%), where the percentages are of those energies' mean size. The film is taken to be this form of the crystal, though it may grow in another, or be amorphous. The clean slab has no moment in rev-vdW-DF2, but r²SCAN+rVV10 has a magnetic state that is 5 meV an atom lower, which isn't used.", "method": "Plane-wave PAW DFT in our DFT code. rev-vdW-DF2 made the structures and vibrations, from starts that learned potentials proposed, and r²SCAN+rVV10, optB88-vdW and RPBE are single points on those structures. optB88-vdW is close kin to rev-vdW-DF2, so their agreement shows little, and RPBE has no dispersion, so it binds large fragments too weakly. A star marks what is adsorbed. Each fragment is alone in its cell on a clean face, where a film that grows is crowded and rough. Energies are electronic, with no zero-point energy unless they say so. The slab is Al64Ti48, with its lowest 64 atoms held, in a cell of 1.83 nm² by 27.5 Å, with a dipole correction. Its k-mesh is 2×2 shifted for structures and 2×2 shifted for energies, which are extrapolated from a Gaussian smearing of 0.2 eV. Each energy had a search for lower electronic states. rev-vdW-DF2's also tested for a magnet, and the other methods have spin only where it found one. Wavenumbers are with the slab held still, so by the reduced mass the stretch of a bond to one of its atoms is too low, by up to about half where that atom is much the lighter. Reactants and products are each at their lowest found, and apart, from runs that aren't among those timed here. For a metal complex that any cycle doses, a whole silane, H2, O2, O3 and N2O, that is only among the forms in which it lands from the gas. Atoms count as bonded within 1.22 times the sum of their covalent radii plus 0.1 Å, and hollows of different stacking aren't told apart.", "search": "The learned potential PET-MAD began 36 scans and 80 guesses with the bonds half made, and refined the lowest, which it also tried at 24 other places. Another learned potential climbed from 32 copies of the lowest tops. DFT tried 3 of the lowest paths, and a lower one may exist. Moves between sites and conformers are taken to be faster than the step. One calculator jumped between all these structures, which is the likely cause of any warning on its trajectory's energy.", "known_errors": ["Against 15 barriers of small molecules on Ru, Rh, Ir and NiAl, derived from measurements (three are those of functionals that match molecular beams, one of them RPBE), the mean absolute error was 0.41 eV (46% of the mean size) in rev-vdW-DF2, 0.50 (55%) in r²SCAN+rVV10, 0.35 (39%) in optB88-vdW and 0.16 (18%) in RPBE. On average rev-vdW-DF2 put the 7 from the gas 0.56 eV (77%) too low, the 5 splittings on the surface 0.29 eV (31%) too low and the 3 recombinations 0.28 eV (22%) too high. In rev-vdW-DF2, 29 differences between them of over 0.2 eV (0.87 on average) were 58% off, and 86% had the right sign. So rev-vdW-DF2 missed our pass mark (0.2 eV and 25%, with differences under 50% off and 85% right in sign). RPBE met it. Trends between faces are barely tested. No measured case had a halogen, a precursor or a large ligand, or was on Mo or a silicide.", "In all 26 whole reactions that were checked against tabulated enthalpies (of metal halides, carbonyls and RuO₄), all four methods put the way from the gaseous precursor to the film too far uphill, by a mean 1.6 to 1.9 eV a molecule (47% to 57% of the mean size). Their spread doesn't show this error, and how it's shared among the steps is unknown.", "A random 162 steps were searched again on PET-MAD alone, about three times as hard and from another seed. In rev-vdW-DF2 its top was over 0.1 eV lower (about 14% of a typical barrier) in 24, and that much higher in 11. Only 10 of the lower ones were converged saddles that lead to the products, and those were at most 0.5 eV lower.", "As a test of the program alone, VASP made r²SCAN+rVV10 single points on the same structures for 1099 steps of smaller fragments without spin. Its barriers differed from our DFT code's by a mean 0.004 eV (0.6% of their mean size), and by at most 0.03."], "outcome": "On the lowest proposed path DFT couldn't converge this step's saddle, so the barrier is only an estimate, which may be too high or too low. The top is no stationary point: DFT relaxed it with its reacting coordinates held where PET-MAD's path was highest, and with springs on any other bond within the adsorbate that was about to part. ", "in_rev-vdW-DF2": {"apart": {"TiCpCl3*": "Cl to 1 Al (×2)", "AlClI3*": "Al to 2 Al and 2 Ti; Cl to 1 Al and 2 Ti; I to 1 Al (×2); I to 2 Al and 2 Ti", "TiCpCl2*": "Ti to 4 Al and 1 Ti; Cl to 1 Al (×2)"}, "at_the_top": {"bonds_to_the_slab_Å": {"Ti1–Al(s)": [2.64, 3.1, 3.27], "Ti1–Ti(s)": [3.1], "Cl12–Al(s)": [2.27], "Cl13–Al(s)": [2.43], "Cl13–Ti(s)": [2.5, 2.53], "Cl14–Al(s)": [2.35], "Al15–Ti(s)": [2.65], "Al15–Al(s)": [2.83, 2.87, 2.88, 2.94], "I16–Al(s)": [2.92], "I17–Al(s)": [2.83, 3.04], "I18–Al(s)": [2.72]}, "own_bonds_Å": {"Ti1–C2": 2.38, "Ti1–C4": 2.31, "C2–C4": 1.42, "Ti1–C6": 2.32, "C4–C6": 1.42, "Ti1–C8": 2.38, "C6–C8": 1.43, "Ti1–C10": 2.42, "C2–C10": 1.41, "C8–C10": 1.43, "Ti1–Cl13": 2.42, "Ti1–Cl14": 2.46, "Al15–I16": 2.73, "Al15–I17": 3.12, "Al15–I18": 3.12}, "bader_charge_e": -3.03, "bader_charges_e": {"Ti1": 1.28, "C2": -0.11, "C4": -0.15, "C6": -0.17, "C8": -0.22, "C10": -0.12, "Cl12": -0.84, "Cl13": -0.94, "Cl14": -0.79, "Al15": 0.72, "I16": -0.69, "I17": -0.64, "I18": -0.66}, "work_function_eV": {"clean": 4.27, "with_it": 4.46}, "d_band_centre_of_the_bonded_atoms_when_clean_eV": 1.13, "moment_of_the_cell_μB": 0.37, "largest_move_of_a_slab_atom_Å": 1.1, "wavenumbers_cm-1": "62i 9i 24 35 56 57 61 70 77 80 81 85 88 89 99 123 136 147 162 184 193 203 230 244 256 275 276 322 335 363 586 589 789 804 810 819 832 881 907 993 993 1043 1055 1110 1238 1337 1358 1408 1421 3074 3126 3134 3143 3154"}}, "notes": ["AlI3* has no energy, as it relaxed to AlI2* + I*.", "TiCpCl3* is taken as it lands from the gas, with no full bond from its Ti to the slab. A form with one may be much lower, and may be the one in which it lands on another face.", "Whatever has over nine atoms other than H is in a wider cell than the rest. Each energy is taken against its own cell's clean slab.", "Past the top further bonds part, to give TiCpCl2* + AlClI* + 2 I*, so the path doesn't end at the equation's products, and any backward rate follows only from detailed balance."], "doubts": ["Some of these results are doubtful; see the notes after them."], "notes_on_the_results": {"doubts": ["TiCpCl3* has a moment, but r²SCAN+rVV10 would make the whole slab a magnet. So that method ran without spin, and its energy includes rev-vdW-DF2's change with spin, of -0.10 eV.", "TiCpCl3* has a moment in RPBE that differs from rev-vdW-DF2's by over 2 μB, so that energy may include the slab's own magnetism.", "AlClI3* is 0.14 eV higher in rev-vdW-DF2 in the lowest pose found with no bond past the usual limit.", "TiCpCl2* has a moment, but r²SCAN+rVV10 would make the whole slab a magnet. So that method ran without spin, and its energy includes rev-vdW-DF2's change with spin, of -0.02 eV.", "TiCpCl2* has a moment in RPBE that differs from rev-vdW-DF2's by over 2 μB, so that energy may include the slab's own magnetism.", "The top moves an atom of the slab by 1.1 Å, so it doesn't simply lie on the face as that was cut.", "The top has a moment, but r²SCAN+rVV10 would make the whole slab a magnet. So that method ran without spin, and its energy includes rev-vdW-DF2's change with spin, of -0.01 eV.", "The top has a moment in RPBE that differs from rev-vdW-DF2's by over 2 μB, so that energy may include the slab's own magnetism.", "The top had the program's warning on its electronic state: unconfirmed state."]}, "run_times": ["a search for a fragment's poses with the learned potential PET-MAD (126 atoms): 911 s on 16 vCPUs (AMD EPYC).", "a search for a step's saddles with the learned potential PET-MAD (130 atoms): 9,725 s on 16 vCPUs (Intel Xeon).", "rev-vdW-DF2 search for a saddle and its ends in our DFT code, with the learned potential PET-MAD choosing the steps (130 atoms): 14,113 s on 16 vCPUs (AMD EPYC).", "rev-vdW-DF2 relaxation of a slab in our DFT code (112 atoms): 58 s on 16 vCPUs (AMD EPYC).", "rev-vdW-DF2 single point on a slab in our DFT code, with a search for lower electronic states, 4 runs (112 to 130 atoms): 32 to 776 s each on 16 vCPUs (AMD EPYC).", "r²SCAN+rVV10 single point on a slab in our DFT code, with a search for lower electronic states, 2 runs (112 to 130 atoms): 96 to 182 s each on 16 vCPUs (AMD EPYC).", "optB88-vdW single point on a slab in our DFT code, with a search for lower electronic states, 2 runs (112 to 130 atoms): 53 to 1,152 s each on 16 vCPUs (AMD EPYC, Intel Xeon).", "RPBE single point on a slab in our DFT code, with a search for lower electronic states, 2 runs (112 to 130 atoms): 35 to 659 s each on 16 vCPUs (AMD EPYC).", "searches for saddles and their ends with a learned potential, and not DFT (130 atoms): 15 s on one shared H100.", "rev-vdW-DF2 force constants of an adsorbate by finite differences in our DFT code, 3 runs (130 atoms): 2,520 to 2,958 s each on 16 vCPUs (Intel Xeon)."]}